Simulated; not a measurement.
{"formula": "MgPd8Au2", "space_group": "C2/m", "property": "plasma frequency and Fermi velocity", "method": {"name": "r²SCAN", "program": "The DFT code and BoltzTraP2 26.3.1", "known_error": "In our tests on 28 metals, its plasma frequencies missed the measured ones by 13% in the median and were mostly too high, most of all in the magnets Fe and FeSn, at 1.7 and 2.6 times the measured."}, "notes": ["BoltzTraP2 interpolated the bands from 15425 irreducible k-points. The sums over the Fermi surface are at 300 K, without spin–orbit coupling. The plasma frequency is Drude's, unscreened. All electrons are taken to have one mean free path λ, which isn't calculated. Correlations that make electrons heavier are left out.", "These are the figures of the magnetic order that is given, and can change much with that order."], "caution": "The crystal's structure or ground state is in some doubt; see the notes after the results.", "structure": {"cell": {"a": 14.227, "b": 3.954, "c": 6.284, "beta": 105.85}, "sites": [["Mg", "2a", 0, 0, 0], ["Pd", "4i", 0.0884, 0, 0.4492], ["Pd", "4i", 0.1795, 0, 0.9096], ["Pd", "4i", 0.3665, 0, 0.824], ["Pd", "4i", 0.4558, 0, 0.2721], ["Au", "4i", 0.2742, 0, 0.361]], "relaxed_in": "r²SCAN", "starting_structure": "a calculated one from the Alexandria database"}, "values": {"plasma_frequency_eV": 4.21, "rms_fermi_velocity_1e5_m_per_s": 3.31, "resistivity_times_mean_free_path_1e-16_ohm_m2": 12.2, "lowest_plasma_frequency_eV": 3.71, "highest_plasma_frequency_eV": 4.64, "resistivity_times_mean_free_path_along_best_axis_1e-16_ohm_m2": 11.3, "resistivity_times_mean_free_path_along_worst_axis_1e-16_ohm_m2": 14.3, "spin_polarisation_of_current_percent": 19}, "ground_state": {"method": "r²SCAN", "program": "dft", "energy_above_hull_meV_per_atom": 12, "magnetic_order": "ferromagnetic", "kind_of_order_is_decided_in_this_method": false}, "notes_on_the_results": {"notes": ["The plasma frequency is 4.64 eV at 28° from [101], 4.22 along b and 3.71 at 15° from [10−1], with a root mean square of 4.21.", "The resistivity times λ is 11.3 × 10⁻¹⁶ Ω m² along b, 11.4 at 25° from the normal to the ab plane and 14.3 at 4° from [10−1], with a harmonic mean of 12.2.", "The mean plasma frequency is 3.25 eV for the majority spin and 2.67 eV for the minority spin, which add in squares. In these sums the two spins have 0.31 and 0.64 states per eV and atom, with root-mean-square velocities of 4.47 and 2.57 × 10⁵ m/s. With one relaxation time, the current's spin polarisation is 19%, in favour of the majority spin.", "The remaining notes are on the crystal's structure and ground state.", "The magnetic order is undecided, since the lowest states are too close to rank with confidence. DFT often gives a metal weak moments that the real one lacks, so this one's may not be real."]}, "run_times": {"this_property": ["r²SCAN single point with band energies, 71 runs (11 atoms, 600 k-points, spin-polarised): from 31 s (bands at 428 k-points) to 72 s (bands at 320 k-points) on 16 vCPUs (AMD EPYC), summing to 57 min.", "BoltzTraP2, band interpolation and Boltzmann transport, 4 runs (11 atoms, 18 bands): from 20 s (128 irreducible k-points) to 58 s (2,740 irreducible k-points) on 4 vCPUs (AMD EPYC), summing to 2.1 min.", "BoltzTraP2, band interpolation and Boltzmann transport, 2 runs (11 atoms, 18 bands): 2.8 min (7,352 irreducible k-points) and 14 min (15,425 irreducible k-points) on 32 vCPUs.", "Together these used 25 vCPU-hours."]}}